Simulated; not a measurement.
{"formula": "Rh5Ga2P", "space_group": "Pbam", "property": "Bader charges", "method": {"name": "r²SCAN, with Bader's analysis of the density", "program": "our DFT code", "known_error": "In our tests on over 100 crystals, our DFT code's and VASP's mean charges of an element differed by 0.01 e in the median, and by about 0.3 e at most, in perchlorates, where our DFT code's match a calculation with all the electrons."}, "notes": ["A Bader charge is not an oxidation state: in a salt it's usually smaller, and in an alloy it also counts how the atoms share the space.", "Our own script averages the atoms' charges, and gives any maximum of the density on a bond between two like atoms of a non-metal or metalloid to those atoms.", "Electrons between the atoms, as in an electride, count as an atom's unless the density has a maximum there."], "values": {"mean_charges_e": {"Rh": -0.29, "Ga": 0.67, "P": 0.1}, "mean_basin_volumes_Å3": {"Rh": 15.1, "Ga": 10.7, "P": 11.7}}, "structure": {"cell": {"a": 5.507, "b": 10.024, "c": 3.926}, "sites": [["Rh", "2a", 0, 0, 0], ["Rh", "4g", 0.1317, 0.2826, 0], ["Rh", "4h", 0.166, 0.598, 0.5], ["Ga", "4h", 0.1054, 0.8476, 0.5], ["P", "2c", 0, 0.5, 0]], "relaxed_in": "r²SCAN", "starting_structure": "a calculated one from the Open Quantum Materials Database"}, "ground_state": {"method": "r²SCAN", "program": "our DFT code", "energy_above_hull_meV_per_atom": 28, "magnetic_order": "none"}, "run_times": {"this_property": ["Our DFT code, r²SCAN single point with Bader charges (16 atoms, 420 k-points): 20 s on 16 vCPUs (AMD EPYC)."]}}